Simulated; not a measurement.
{"formula": "Ba5Ag2Ga", "space_group": "I4/mcm", "property": "electric field gradients and quadrupole couplings", "method": {"name": "r²SCAN", "program": "dft", "known_error": "In our tests on 74 crystals, none a known magnet or with a U, 83 quadrupole couplings lay typically 10% from the measured ones, but small ones can be far off, and in four salts with nearly degenerate d orbitals Fe's Mössbauer splittings were mostly 1.6 to 3 times too large."}, "notes": ["The gradients are for atoms at rest. Vzz is the tensor's principal value of largest size. A coupling is the size of eQVzz/h, for the isotope's tabulated quadrupole moment Q (Stone, IAEA, INDC(NDS)-0833, 2021). A site's number counts its element's sites in the structure's order.", "The gradients are those of the magnetic state, whose order, uneven filling of the orbitals or slight distortion can give a site a gradient or an asymmetry that the structure's symmetry forbids. Where it makes a site's atoms differ, the largest is given. An NQR line leaves out the hyperfine field of that order, which would split it."], "caution": "Some of these results are doubtful; see the notes after them.", "values": {"sites": {"Ba1": {"Vzz_1e21_V_per_m2": 1.36, "asymmetry": 0.0, "isotope": "137Ba", "quadrupole_coupling_size_MHz": 7.74, "highest_NQR_line_MHz": 3.87}, "Ba2": {"Vzz_1e21_V_per_m2": -4.28, "asymmetry": 0.25, "isotope": "137Ba", "quadrupole_coupling_size_MHz": 24.4, "highest_NQR_line_MHz": 12.4}, "Ag": {"Vzz_1e21_V_per_m2": 5.57, "asymmetry": 0.98}, "Ga": {"Vzz_1e21_V_per_m2": 1.38, "asymmetry": 0.0, "Vzz_axis": "along c", "isotope": "69Ga", "quadrupole_coupling_size_MHz": 5.72, "highest_NQR_line_MHz": 2.86}}}, "structure": {"cell": {"a": 8.897, "c": 16.371}, "sites": [["Ba", "4c", 0, 0, 0], ["Ba", "16l", 0.1757, 0.6757, 0.1461], ["Ag", "8h", 0.3875, 0.8875, 0], ["Ga", "4a", 0, 0, 0.25]], "relaxed_in": "r²SCAN", "starting_structure": "a calculated one from the Alexandria database"}, "ground_state": {"method": "r²SCAN", "program": "dft", "energy_above_hull_meV_per_atom": 23, "magnetic_order": "ferromagnetic", "kind_of_order_is_decided_in_this_method": false}, "notes_on_the_results": {"notes": ["By Löwdin's projections, Ga's p orbital along the axis of Vzz holds 0.79 electrons, and the two across it 0.80 each on average. These counts move charge from anions to cations, so they compare only between sites with like neighbours, and to about 0.03 electron. In our tests an imbalance of under 0.2 electron followed the gradient poorly.", "At Ba1, Ba2 and Ag, a coarser mesh of k-points may change the gradient by up to a quarter, or by 0.04 × 10²¹ V/m² where it is small.", "Where the asymmetry is near 1, Vzz's sign and axis say little.", "The remaining notes are on the crystal's structure and ground state.", "The magnetic order is undecided, since no order with opposed spins was tried. DFT often gives a metal weak moments that the real one lacks, so this one's may not be real."]}, "run_times": {"this_property": ["r²SCAN single point with electric field gradients, 2 runs (16 atoms, spin-polarised): 58 s (147 k-points) and 75 s (288 k-points) on 16 vCPUs (AMD EPYC).", "r²SCAN single point (16 atoms, 147 k-points, spin-polarised): 65 s on 16 vCPUs (AMD EPYC).", "Together these used 53 vCPU-minutes."]}}